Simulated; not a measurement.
{"formula": "ScNbPd2Sn2", "space_group": "Pmn2_1", "property": "refractive index and optical absorption", "method": {"name": "r²SCAN by independent particles, moved to HSE06's gap, without excitons, local fields, phonons or spin–orbit coupling", "program": "dft", "known_error": "In our tests on 54 crystals with direct gaps over 1.2 eV, it missed the refractive index measured below the gap by 3% on average, while Abbe numbers were about a quarter too high, and absorption near the edge was often only half the measured."}, "notes": ["The onsets share the error of HSE06's gap. In our tests on nine compounds of Pd, Pt or Ir without moments, none an oxide, fluoride or chloride, HSE06 missed the measured gap by 0.3 eV on average, either way.", "The remaining notes are on the crystal's structure and ground state.", "In an intermetallic compound, boride, carbide or silicide of a transition metal, the gap in r²SCAN can be too wide as well as too narrow."], "caution": "The crystal's structure or ground state is in some doubt; see the notes after the results.", "values": {"refractive_index_at_long_wavelengths": 4.51, "electronic_permittivity": 20.4, "refractive_index_at_589_nm": 5.06, "refractive_index_at_589_nm_by_polarisation": {"along a": 5.69, "along b": 4.66, "along c": 4.76}, "birefringence_at_long_wavelengths": 0.034, "birefringence_at_589_nm": 1.032, "abbe_number": null, "onset_of_direct_absorption_at_1_per_μm_eV": 1.18, "onset_above_band_gap_eV": 0.61, "onset_of_direct_absorption_at_10_per_μm_eV": 1.39, "direct_absorption_at_589_nm_per_μm": 64, "efficiency_of_an_ideal_solar_cell_0.5_μm_thick_by_direct_absorption_percent": 12.1}, "structure": {"cell": {"a": 4.429, "b": 8.897, "c": 6.283}, "sites": [["Sc", "2a", 0, 0.1219, 0], ["Nb", "2a", 0, 0.6265, 0.0069], ["Pd", "2a", 0, 0.3834, 0.2615], ["Pd", "2a", 0, 0.8659, 0.2456], ["Sn", "2a", 0, 0.1254, 0.4949], ["Sn", "2a", 0, 0.6259, 0.5109]], "relaxed_in": "r²SCAN", "starting_structure": "a calculated one from the Open Quantum Materials Database"}, "ground_state": {"method": "r²SCAN", "program": "dft", "energy_above_hull_meV_per_atom": 12, "magnetic_order": "none"}, "notes_on_the_results": {"notes": ["Every transition is moved up by 0.14 eV, which makes the least direct gap 0.72 eV, as in HSE06. The band gap in HSE06 is 0.57 eV, and without phonons nothing is absorbed between the two.", "The transition across r²SCAN's least direct gap, at Γ, is forbidden or nearly so: its Kane energy 2|p|²/m is under 0.01 eV. The first transition at that point whose mean Kane energy is 1 eV or more lies 1.58 eV higher.", "Direct absorption that is under 1 per μm, but can still matter in a thick piece, begins at the least direct gap of 0.72 eV.", "Some polarisation reaches 1 per μm at 0.97 eV, and at 1.25 eV all of them do, a spread of 0.27 eV. By axis, it is first reached at 0.97 eV along a, 1.25 eV along b and 1.17 eV along c. In between, the strongest absorption falls back to 0.86 per μm, at 1.14 eV.", "Up to 8 eV, the mean ε₂, smoothed, has peaks of 29 at 2.1 eV and 13 at 5.0 eV.", "Light of 589 nm lies above the direct gap, so the index there is the real part of a complex one, which we haven't tested and which can change fast with the wavelength. The mean index doesn't rise from 656 nm to 486, where it is 5.68 and 3.87, so it has no Abbe number.", "Sunlight (AM1.5G) offers 63.8 mA/cm² above the band gap of 0.57 eV, of which a film 500 nm thick on a mirror, with no reflection at its front, absorbs 44.5 by direct transitions. With only the radiative loss of a perfect absorber with that gap, a film's efficiency would be 12.1%.", "The remaining notes are on the crystal's structure and ground state.", "The crystal lies 12 meV per atom above another structure of this formula, one from our own calculations in space group I-42d."]}, "run_times": {"this_property": ["HSE06 single point with band energies (12 atoms, 90 k-points, bands at 5 k-points): 68 s on 16 vCPUs (AMD EPYC).", "r²SCAN single point with independent-particle optics, 2 runs (12 atoms, 120 k-points): 65 s (1 k-point for the optics, 58 empty bands) and 21 min (88 empty bands) on 4 vCPUs (AMD EPYC).", "Together these used 1.8 vCPU-hours."]}}